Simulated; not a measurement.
{"formula": "LiNd2OsO6", "space_group": "P2_1/c", "property": "phonon spectrum", "method": {"name": "harmonic phonons by finite displacements in r²SCAN", "program": "Our DFT code for the forces and phonopy 4.13 for the interpolation, with our own scripts for the force constants and sums", "known_error": "In our tests of r²SCAN on magnetic insulators, mostly with a U, the highest optical frequency at Γ, without any longitudinal shift, was typically 1% from the measured one and at worst 35% (17 crystals), and the entropy, which lacks the spins' part, up to 22% too low (4)."}, "notes": ["The force constants are from frozen waves at 8 distinct wavevectors, on a superlattice that is at least 10 Å across.", "Its magnetic state has less symmetry than its space group, as has any distortion that comes with it, which can split modes, and where it makes two kinds of one named point, the softer is listed.", "The LO–TO splitting is from Born charges and ε∞ found by perturbation theory in our DFT code with PBEsol+U, on the crystal as relaxed in PBEsol+U, with a U of 2.5 eV on Os, so the longitudinal modes and the highest frequency are less sure than the rest.", "The sums over the modes are given whether or not the crystal survives to each temperature, and leave out anharmonicity, thermal expansion and the spins' part.", "The sums also lack the part of the 4f electrons that are held in the core.", "An instability between the calculated wavevectors could be missed, as could a weak one to a uniform strain.", "The Debye temperature is that of a Debye spectrum with the same mean frequency, and can lie far from the usual one, which rests on the sound waves.", "The dispersion's lines are in the reciprocal axes of the conventional cell, and run from Γ up to the wave that doubles the primitive cell. A point with * is interpolated, which is least sure for the lowest branches, and can make a real mode imaginary. At ζ = 0 the longitudinal modes have their shift for that direction. The moments make some equivalent directions unlike. Each line is only one of those, and its indices don't say which.", "Wavevectors q are in the reciprocal axes of the conventional cell.", "Our tests of these vibrations against measurement had no crystal with a partly filled 4f shell in the core.", "The values leave out spin–orbit coupling.", "The remaining notes are on the crystal's structure and ground state.", "Nd is calculated as trivalent, with its 4f electrons held in the core, so their moment and levels are left out. Its PAW file is pslibrary's, regenerated with an added f projector that was set by agreement with VASP.", "With spin–orbit coupling a gap in r²SCAN is usually too narrow, so it needn't be nearer the real one than the gap without.", "The ground state's values with spin–orbit coupling are our DFT code's without it, plus the changes that VASP finds in r²SCAN, since our DFT code can't add it with our PAW files that hold 4f electrons in the core.", "The magnetic orders were compared without spin–orbit coupling, which is strong on Os, and can change which is lowest.", "r²SCAN can choose the wrong magnetic order, or give one to a crystal that really has none."], "caution": "The crystal's structure or ground state is in some doubt; see the notes after the results.", "values": {"has_imaginary_modes": false, "highest_frequency_cm-1": 707, "optical_frequencies_at_gamma_cm-1": [75, 99, 102, 102, 105, 136, 140, 146, 147, 152, 152, 158, 168, 174, 180, 226, 237, 262, 264, 264, 271, 284, 294, 296, 297, 306, 308, 320, 332, 338, 338, 359, 363, 377, 384, 386, 388, 403, 405, 414, 427, 431, 445, 470, 475, 550, 557, 565, 565, 570, 575, 578, 582, 620, 637, 695, 707], "frequencies_at_zone_boundary_cm-1": {"q = (0, 0, 1/2)": [58, 58, 66, 66, 97, 97, 116, 116, 118, 118, 132, 132, 158, 158, 160, 161, 190, 190, 232, 233, 252, 252, 266, 267, 290, 290, 302, 302, 307, 308, 337, 338, 339, 339, 365, 365, 384, 384, 390, 390, 415, 416, 426, 426, 462, 463, 471, 471, 555, 555, 565, 566, 576, 576, 591, 592, 664, 664, 702, 702], "q = (1/2, 1/2, 1/2)": [59, 60, 86, 86, 94, 94, 103, 104, 105, 105, 143, 143, 150, 150, 152, 152, 173, 174, 218, 219, 258, 259, 262, 264, 291, 291, 293, 293, 310, 311, 336, 337, 357, 358, 372, 372, 377, 378, 395, 395, 407, 408, 419, 419, 450, 451, 473, 473, 560, 561, 573, 573, 585, 587, 623, 624, 631, 632, 691, 697], "q = (0, 1/2, 1/2)": [65, 65, 76, 76, 84, 85, 107, 107, 113, 113, 147, 147, 151, 151, 163, 164, 174, 174, 216, 217, 250, 251, 274, 274, 287, 289, 304, 305, 327, 328, 329, 331, 356, 357, 366, 368, 390, 391, 405, 405, 406, 406, 414, 415, 462, 462, 494, 495, 524, 525, 538, 539, 594, 596, 602, 603, 664, 664, 696, 697], "q = (0, 1/2, 0)": [65, 65, 78, 78, 100, 101, 114, 114, 117, 117, 125, 125, 145, 145, 167, 168, 171, 171, 219, 220, 251, 252, 274, 274, 293, 293, 304, 304, 315, 315, 336, 336, 358, 359, 365, 366, 384, 386, 402, 402, 407, 408, 415, 415, 462, 463, 479, 479, 535, 536, 568, 569, 591, 591, 599, 600, 654, 654, 696, 696], "q = (1/2, 0, 0)": [65, 76, 79, 89, 94, 101, 102, 104, 110, 116, 120, 136, 152, 155, 160, 160, 178, 180, 210, 216, 242, 252, 274, 290, 299, 301, 304, 306, 307, 313, 323, 330, 352, 358, 379, 380, 383, 392, 401, 404, 412, 414, 416, 425, 433, 457, 499, 501, 520, 534, 542, 554, 581, 595, 602, 610, 654, 662, 701, 703], "q = (1/2, 0, 1/2)": [71, 71, 74, 75, 91, 91, 107, 108, 117, 117, 136, 137, 150, 150, 163, 164, 174, 175, 215, 216, 254, 254, 278, 278, 287, 287, 305, 306, 317, 317, 334, 335, 348, 349, 376, 377, 389, 390, 397, 397, 411, 411, 419, 419, 457, 457, 472, 472, 532, 532, 584, 584, 587, 587, 599, 600, 650, 650, 701, 701], "q = (1/2, 1/2, 0)": [71, 72, 77, 78, 90, 90, 95, 95, 112, 112, 128, 128, 157, 157, 165, 165, 174, 174, 215, 216, 248, 248, 266, 267, 277, 277, 300, 300, 323, 324, 332, 332, 354, 355, 373, 374, 388, 390, 391, 391, 408, 409, 427, 428, 452, 453, 465, 466, 550, 550, 577, 578, 595, 596, 612, 612, 638, 639, 695, 695]}, "dispersion_cm-1": {"(ζ, 0, 0)": {"ζ = 0": [0, 0, 0, 75, 99, 102, 102, 105, 136, 140, 147, 148, 152, 158, 162, 168, 180, 189, 226, 237, 262, 264, 264, 271, 284, 294, 296, 297, 306, 319, 332, 337, 338, 348, 359, 363, 377, 385, 386, 397, 405, 414, 427, 431, 445, 470, 475, 487, 553, 557, 565, 569, 570, 578, 582, 620, 637, 653, 695, 707], "ζ = 1/4*": [53, 58, 71, 84, 90, 92, 103, 113, 122, 122, 127, 141, 152, 160, 160, 167, 175, 181, 219, 223, 251, 255, 268, 286, 286, 291, 300, 308, 317, 320, 331, 334, 342, 346, 372, 375, 378, 389, 392, 401, 404, 419, 421, 423, 444, 470, 473, 490, 533, 547, 562, 577, 578, 588, 592, 595, 652, 659, 697, 705], "ζ = 1/2": [65, 76, 79, 89, 94, 101, 102, 104, 110, 116, 120, 136, 152, 155, 160, 160, 178, 180, 210, 216, 242, 252, 274, 290, 299, 301, 304, 306, 307, 313, 323, 330, 352, 358, 379, 380, 383, 392, 401, 404, 412, 414, 416, 425, 433, 457, 499, 501, 520, 534, 542, 554, 581, 595, 602, 610, 654, 662, 701, 703]}, "(0, ζ, 0)": {"ζ = 0": [0, 0, 0, 76, 99, 102, 102, 105, 136, 140, 146, 148, 152, 152, 162, 168, 174, 192, 226, 237, 264, 264, 271, 276, 290, 294, 297, 300, 306, 307, 320, 335, 338, 348, 363, 366, 377, 386, 388, 398, 403, 405, 427, 431, 444, 470, 475, 488, 550, 565, 565, 569, 575, 578, 582, 613, 637, 650, 695, 707], "ζ = 1/4*": [38, 46, 55, 76, 94, 103, 107, 107, 128, 131, 133, 147, 147, 151, 163, 165, 173, 182, 223, 227, 251, 260, 274, 280, 287, 294, 298, 305, 308, 314, 325, 342, 345, 354, 361, 373, 376, 386, 396, 396, 405, 406, 423, 424, 451, 470, 476, 486, 545, 547, 560, 572, 575, 588, 598, 610, 644, 651, 693, 704], "ζ = 1/2": [65, 65, 78, 78, 100, 101, 114, 114, 117, 117, 125, 125, 145, 145, 167, 168, 171, 171, 219, 220, 251, 252, 274, 274, 293, 293, 304, 304, 315, 315, 336, 336, 358, 359, 365, 366, 384, 386, 402, 402, 407, 408, 415, 415, 462, 463, 479, 479, 535, 536, 568, 569, 591, 591, 599, 600, 654, 654, 696, 696]}, "(0, 0, ζ)": {"ζ = 0": [0, 0, 0, 75, 99, 102, 102, 105, 136, 140, 147, 149, 152, 157, 158, 168, 180, 192, 226, 237, 262, 264, 265, 271, 284, 294, 296, 298, 306, 309, 332, 336, 338, 345, 359, 363, 384, 385, 386, 397, 405, 414, 427, 431, 445, 461, 475, 481, 553, 557, 565, 567, 570, 578, 582, 620, 637, 662, 695, 707], "ζ = 1/4*": [31, 35, 55, 74, 89, 102, 104, 115, 129, 133, 134, 147, 154, 156, 159, 166, 185, 192, 228, 236, 255, 259, 264, 270, 290, 294, 296, 302, 304, 310, 334, 337, 338, 343, 362, 365, 384, 384, 386, 395, 410, 415, 426, 429, 451, 462, 473, 478, 553, 556, 565, 568, 570, 580, 582, 606, 652, 664, 697, 706], "ζ = 1/2": [58, 58, 66, 66, 97, 97, 116, 116, 118, 118, 132, 132, 158, 158, 160, 161, 190, 190, 232, 233, 252, 252, 266, 267, 290, 290, 302, 302, 307, 308, 337, 338, 339, 339, 365, 365, 384, 384, 390, 390, 415, 416, 426, 426, 462, 463, 471, 471, 555, 555, 565, 566, 576, 576, 591, 592, 664, 664, 702, 702]}}, "density_of_states": {"bin_width_cm-1": 40, "percent_of_modes": [0, 5, 10, 8, 6, 3, 6, 9, 8, 9, 8, 6, 1, 4, 7, 2, 3, 3]}, "mean_frequency_cm-1": 333, "mean_frequency_by_element_cm-1": {"Li": 335, "Nd": 134, "Os": 193, "O": 422}, "debye_temperature_of_the_mean_frequency_K": 638, "widest_gap_cm-1": 21, "branch_groups": [{"branches": 18, "range_cm-1": [0, 192], "kinetic_energy_percent": {"Nd": 61, "Os": 27, "O": 12}}, {"branches": 30, "range_cm-1": [210, 501], "kinetic_energy_percent": {"O": 76, "Li": 19}}, {"branches": 8, "range_cm-1": [520, 624], "kinetic_energy_percent": {"O": 93}}, {"branches": 2, "range_cm-1": [631, 670], "kinetic_energy_percent": {"O": 92}}, {"branches": 2, "range_cm-1": [691, 707], "kinetic_energy_percent": {"O": 99}}], "zero_point_energy_meV_per_atom": 61.9, "vibrational_free_energy_meV_per_atom": {"50 K": 62, "100 K": 60, "200 K": 50, "298 K": 32, "600 K": -59, "1000 K": -237}, "vibrational_entropy_J_per_K_mol_atoms": {"50 K": 1.6, "100 K": 5.5, "200 K": 13.8, "298 K": 20.9, "600 K": 36.2, "1000 K": 48.4}, "isochoric_heat_capacity_J_per_K_mol_atoms": {"50 K": 3.4, "100 K": 8.3, "200 K": 15.8, "298 K": 19.6, "600 K": 23.4, "1000 K": 24.3}, "isochoric_specific_heat_at_298_K_J_per_g_K": 0.338, "mean_on_site_force_constant_N_per_m": {"Li": 49, "Nd": 200, "Os": 656, "O": 190}, "rms_displacement_along_one_axis_at_298_K_Å": {"Li": 0.122, "Nd": 0.073, "Os": 0.059, "O": 0.082}, "rms_displacement_along_one_axis_at_0_K_Å": {"Li": 0.089, "Nd": 0.033, "Os": 0.026, "O": 0.055}, "rms_displacement_by_axis_at_298_K_Å": {"Li": {"a": 0.123, "b": 0.135, "c": 0.109}, "Nd": {"a": 0.077, "b": 0.072, "c": 0.072}, "Os": {"a": 0.06, "b": 0.061, "c": 0.058}, "O": {"a": 0.083, "b": 0.083, "c": 0.081}}}, "structure": {"cell": {"a": 5.438, "b": 5.763, "c": 9.421, "beta": 124.72}, "sites": [["Li", "2a", 0, 0, 0], ["Nd", "4e", 0.2328, 0.0677, 0.7489], ["Os", "2d", 0.5, 0, 0.5], ["O", "4e", 0.1597, 0.1878, 0.4535], ["O", "4e", 0.2656, 0.7131, 0.4488], ["O", "4e", 0.3502, 0.0285, 0.2559]], "relaxed_in": "r²SCAN", "starting_structure": "a calculated one from the Materials Project"}, "ground_state": {"method": "r²SCAN", "program": "our DFT code", "energy_above_hull_meV_per_atom": 0, "magnetic_order_without_4f_moments": "antiferromagnetic"}, "notes_on_the_results": {"notes": ["The optical frequencies at Γ are without the shift of the longitudinal modes, which takes none above the highest.", "The zone's boundary is listed only where a wave doubles the cell. The softest mode there has 53% of its kinetic energy on Nd, 33% on Os and 14% on O, and moves the atoms mostly along a.", "The forces are those of its calculated antiferromagnetic order at 0 K.", "The remaining notes are on the crystal's structure and ground state.", "The ground state's band edges weren't searched for again with spin–orbit coupling, so its gap with that may be too wide.", "Without a U, the gap in r²SCAN of a compound with moments on an open d shell can be several times too narrow."]}, "run_times": {"this_property": ["Our DFT code, r²SCAN single point, 289 runs (spin-polarised): from 55 s (40 atoms, 4×4×4 k-mesh) to 5.9 min (80 atoms, 32 k-points) on 16 vCPUs, summing to 11 h.", "Our DFT code, PBEsol+U single point, 2 runs (40 atoms, spin-polarised): 20 s (3×3×3 k-mesh) and 40 s (90 k-points) on 16 vCPUs (AMD EPYC).", "Our DFT code, PBEsol+U relaxation (40 atoms, 3×3×3 k-mesh, spin-polarised, 6 steps): 73 s on 16 vCPUs (AMD EPYC).", "Our DFT code, PBEsol+U single point with band energies, 2 runs (40 atoms, 90 k-points, spin-polarised): 48 s (bands at 24 k-points) and 71 s (bands at 93 k-points) on 16 vCPUs (AMD EPYC).", "Our DFT code, PBEsol+U DFPT permittivity and Born charges with their ground state (40 atoms, 48 k-points, 4×4×4 k-mesh for the field's response in a reduced basis, spin-polarised): 11 min on 32 vCPUs (AMD EPYC).", "phonopy, phonon spectrum and thermal properties from given force constants (20 atoms): 25 s on 4 vCPUs (Intel Xeon).", "phonopy, phonon density of states from given force constants (20 atoms): 9 s on 4 vCPUs (Intel Xeon).", "phonopy, phonon dispersion from given force constants (20 atoms): 2 s on 4 vCPUs (Intel Xeon).", "Together these used 189 vCPU-hours."]}}